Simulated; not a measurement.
{"formula": "Bi2GeO5", "space_group": "Cmc2_1", "property": "surface energy and band edges", "of": {"face": "(0 0 1)", "terminations": ["2 O, with 2 Bi at 1.21 Å beneath it as cut", "O, with 2 O at 0.73 Å beneath it as cut"]}, "method": {"name": "r²SCAN on a slab", "program": "dft"}, "notes": ["The cut breaks 13.8 Bi–O (2.25 to 2.57 Å) and 2.3 Ge–O (1.79 Å) bonds per nm², for the two new faces together.", "The slab's two sides differ, so its energy and stress are their means, and any pair of numbers is in the order of the terminations.", "The slab is bare and stoichiometric. A learned potential (PET-OMat) chose its cut.", "The values leave out spin–orbit coupling.", "The remaining notes are on the crystal's structure and ground state.", "With spin–orbit coupling a gap in r²SCAN is usually too narrow, so it needn't be nearer the real one than the gap without."], "caution": "Some of these results are doubtful; see the notes after them.", "structure": {"cell": {"a": 15.722, "b": 5.52, "c": 5.402}, "sites": [["Bi", "8b", 0.1684, 0.2194, 0], ["Ge", "4a", 0, 0.3138, 0.4577], ["O", "4a", 0, 0.4164, 0.7717], ["O", "8b", 0.0959, 0.1682, 0.4064], ["O", "8b", 0.2481, 0.0147, 0.7235]], "relaxed_in": "r²SCAN", "starting_structure": "a calculated one from the Materials Project", "slab": {"atoms": 48, "thickness_A": 16.2, "surface_cell": {"a": 5.52, "b": 8.33, "gamma": 70.7}}}, "values": {"mean_surface_energy_J_per_m2": null, "ionisation_energy_eV": null, "electron_affinity_eV": null}, "ground_state": {"method": "r²SCAN", "program": "dft", "energy_above_hull_meV_per_atom": 8, "magnetic_order": "none"}, "notes_on_the_results": {"notes": ["As cut, the slab has an electric field inside, from a polar cut or from charge that passes between its sides, and it wasn't relaxed. Another termination of this face needn't have one. Such a field tilts a slab's levels, and makes its energy depend on its thickness. So its figures are unreliable, and none is given as a value.", "The remaining notes are on the crystal's structure and ground state.", "Learned potentials relaxed some other structures of this formula and put them higher, and DFT didn't calculate them, so one may still be lower.", "Without spin–orbit coupling, a wide gap in r²SCAN of an oxide of Bi is typically within about 10% of the measured edge of absorption."], "on_the_method": {"known_error": "None applies, since it gives no value."}}, "run_times": {"this_property": ["The learned potential PET-OMat, first guess at the structure, which DFT may not use (16 atoms): 9 s on 4 vCPUs (AMD EPYC).", "The learned potential PET-OMat, screening and relaxations of candidate slabs, 4 runs (at most 128 atoms): from 81 s (1 face) to 7.1 min (13 faces) on 16 vCPUs, summing to 13 min.", "r²SCAN relaxation in a fixed cell, 6 runs (6 k-points, cell with vacuum): from 53 s (32 atoms, 8 steps) to 14 min (48 atoms, 13 steps) on 16 vCPUs (AMD EPYC), summing to 27 min.", "r²SCAN single point, 12 runs: from 16 s (32 atoms, 36 k-points) to 18 min (96 atoms, 49 k-points, cell with vacuum) on 16 vCPUs, summing to 30 min.", "r²SCAN single point, 7 runs: from 9 s (16 atoms, 80 k-points) to 53 s (32 atoms, 6 k-points, cell with vacuum) on 4 vCPUs (AMD EPYC), summing to 3.4 min.", "r²SCAN single point with band energies, 3 runs (cell with vacuum): from 86 s (48 atoms, 12 k-points, bands at 22 k-points) to 6.5 min (80 atoms, 8 k-points, bands at 18 k-points) on 16 vCPUs (AMD EPYC), summing to 9.5 min.", "r²SCAN single point with band energies, 2 runs (16 atoms, bands at 1 k-point): 17 s (24 k-points) and 20 s (36 k-points) on 4 vCPUs (Intel Xeon).", "HSE06 single point, 4 runs: from 34 s (16 atoms, 24 k-points) to 29 min (48 atoms, 6 k-points, cell with vacuum) on 16 vCPUs (AMD EPYC), summing to 37 min.", "Together these used 32 vCPU-hours.", "These runs were for 5 cuts of its faces together."]}}